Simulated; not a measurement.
{"formula": "Y8PdCu2", "space_group": "C2/m", "property": "Bader charges", "method": {"name": "r²SCAN, with Bader's analysis of the density", "program": "our DFT code", "known_error": "In our tests on over 100 crystals, our DFT code's and VASP's mean charges of an element differed by 0.01 e in the median, and by about 0.3 e at most, in perchlorates, where our DFT code's match a calculation with all the electrons."}, "notes": ["Sites are numbered by element in the order of the structure's list, and are given only where an element's atoms differ by 0.05 e or more.", "A Bader charge is not an oxidation state: in a salt it's usually smaller, and in an alloy it also counts how the atoms share the space.", "Our own script averages the atoms' charges, and gives any maximum of the density on a bond between two like atoms of a non-metal or metalloid to those atoms.", "Electrons between the atoms, as in an electride, count as an atom's unless the density has a maximum there."], "caution": "The crystal's structure or ground state is in some doubt; see the notes after the results.", "structure": {"cell": {"a": 17.591, "b": 5.119, "c": 6.719, "beta": 107.23}, "sites": [["Y", "4i", 0.0908, 0, 0.4495], ["Y", "4i", 0.1711, 0, 0.9836], ["Y", "4i", 0.3007, 0, 0.6661], ["Y", "4i", 0.4656, 0, 0.2098], ["Pd", "2a", 0, 0, 0], ["Cu", "4i", 0.3179, 0, 0.2733]], "relaxed_in": "r²SCAN", "starting_structure": "a calculated one from the Alexandria database"}, "values": {"mean_charges_e": {"Y": 1.04, "Pd": -3.05, "Cu": -2.65}, "charges_of_unlike_sites_e": {"Y1": 0.75, "Y2": 1.27, "Y3": 1.01, "Y4": 1.14}, "mean_basin_volumes_Å3": {"Y": 22.0, "Pd": 42.1, "Cu": 35.4}}, "ground_state": {"method": "r²SCAN", "program": "our DFT code", "energy_above_hull_meV_per_atom": 48, "magnetic_order": "ferromagnetic"}, "notes_on_the_results": {"notes": ["The remaining notes are on the crystal's structure and ground state.", "DFT often gives a metal weak moments that the real one lacks, so this one's may not be real."]}, "run_times": {"this_property": ["Our DFT code, r²SCAN single point with Bader charges (11 atoms, 320 k-points, spin-polarised): 66 s on 16 vCPUs (AMD EPYC)."]}}